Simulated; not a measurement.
{"formula": "BP", "space_group": "F-43m", "property": "a dopant's or impurity's charge states, levels and formation energy", "of": {"defect": "Pd on B's site"}, "series": ["Guests on B's site in BP (F-43m)", "Pd on B's site in different crystals"], "results": {"r²SCAN": {"method": {"name": "r²SCAN supercell at one k-point, searched from several starting structures in PBEsol, corrected for its size, and set against HSE06's band edges, with the energies of the states that are stable or nearly so from a larger supercell of 128 atoms at four k-points", "program": "VASP 6.6.1 for the supercells and the alignment of the band edges, and our DFT code for the host's permittivities, gap in HSE06 and competing phases, with our own scripts for the search, the relaxations and the size correction", "known_error": "As it's run here, against 33 measured levels of 4d and 5d metals on a site (21 in Si or Ge), this method was 0.18 eV off on average, or 14% of the gap (35% at worst), and mostly too high, where guessing mid-gap is 26% off. Any that it didn't find in the gap (5) count as at its edge. That passed our mark. The tests of the method as it's run here weren't blind: the calculation, and our rules for which values count, were refined after results on those cases had been seen, though nothing was fitted to them. Formation energies were checked only for 8 interstitial 3d metals in Si, and were 0.43 eV (16%) from measured ones on average, and mostly too low.", "formation_energies": "They are VASP's, all lowered by 0.02 eV, which is our DFT code's difference from it on single points at a charge of 0, each with its own elements. That is because VASP's PAW files here are lighter."}, "values": {"host_band_gap_in_HSE06_eV": 1.96, "stable_charges": [2, 1, 0, -1], "transition_levels": [{"charges": "+2/+1", "above_valence_band_eV": 0.15, "below_conduction_band_eV": 1.81}, {"charges": "+1/0", "above_valence_band_eV": 0.85, "below_conduction_band_eV": 1.11}, {"charges": "0/-1", "above_valence_band_eV": 1.55, "below_conduction_band_eV": 0.41}], "formation_energy_with_fermi_level_at_valence_band_top_eV": {"+3": 3.69, "+2": 2.94, "+1": 3.09, "0": 3.94, "-1": 5.49, "-2": 8.08}, "formation_energy_with_fermi_level_in_mid_gap_eV": 3.94, "growth_for_these_energies": {"favours_the_defect": "most", "chemical_potentials_from_elements_at_0_K_eV": {"Pd": -0.52, "B": -0.48}, "in_equilibrium_with": ["solid PdP₂ from the Materials Project", "solid Pd₃P from the Materials Project"]}, "unpaired_electrons": {"+2": 1, "+1": 0, "0": 1, "-1": 0}, "capture_of_a_carrier": {"check_of_the_relaxation_energy": {"method": "r²SCAN in VASP, on its own structures, corrected for each cell's size", "in_the_first_supercell_at_one_k_point_eV": 0.12, "in_128_atoms_with_four_k_points_eV": 0.09, "note": "With those four the defect's level is a partly filled band, which can hide a real Jahn–Teller distortion, so that cell's value may itself be too low."}, "charge_before": 1, "captures": "electron", "zero_phonon_line_eV": 1.11, "relaxation_energy_eV": 0.12, "mean_phonon_energy_meV": 58, "huang_rhys_factor": 2.1, "classical_barrier_to_nonradiative_capture_eV": 1.99, "emission_peak_if_radiative_eV": 0.99, "emission_width_at_300_K_eV": 0.22}}, "bader_charges": {"method": "Bader's partition of r²SCAN's density in our DFT code, on VASP's structures and spins, in units of e. They are usually much smaller than formal charges.", "by_the_cell's_charge": {"+2": {"guest": -0.16, "atom_that_it_replaces": 0.67, "nearest_neighbours": [{"element": "P", "count": 4, "mean_charge": -0.62, "in_the_perfect_crystal": -0.67}]}, "+1": {"guest": -0.18, "atom_that_it_replaces": 0.67, "nearest_neighbours": [{"element": "P", "count": 4, "mean_charge": -0.59, "in_the_perfect_crystal": -0.67}]}, "0": {"guest": -0.26, "atom_that_it_replaces": 0.67, "nearest_neighbours": [{"element": "P", "count": 4, "mean_charge": -0.6, "in_the_perfect_crystal": -0.67}]}, "−1": {"guest": -0.34, "atom_that_it_replaces": 0.67, "nearest_neighbours": [{"element": "P", "count": 4, "mean_charge": -0.6, "in_the_perfect_crystal": -0.67}]}}}, "second_code": {"method": "Our DFT code repeated the stable states in r²SCAN as single points on VASP's structures and spins, with its own PAW files and its own energies of the elements. It then searched each for a lower electronic state, with the spin free and the atoms held. The structures, the band edges, any change in a larger supercell and any hydrogen-like estimate are taken from the first calculation, so those aren't checked.", "levels_above_valence_band": {"(+2/+1)": {"VASP_eV": 0.15, "dft_eV": 0.16, "difference_as_percent_of_the_gap": 0.6}, "(+1/0)": {"VASP_eV": 0.85, "dft_eV": 0.85, "difference_as_percent_of_the_gap": 0.1}, "(0/−1)": {"VASP_eV": 1.55, "dft_eV": 1.53, "difference_as_percent_of_the_gap": -1.1}}, "formation_energy_from_the_elements_in_mid_gap": {"VASP_eV": 3.92, "dft_eV": 3.9, "difference_as_percent": -0.6}, "search_by_charge": {"+2": "It found no state more than 0.05 eV lower.", "+1": "It found no state more than 0.05 eV lower.", "0": "It found no state more than 0.05 eV lower.", "−1": "It found no state more than 0.05 eV lower."}}, "g0w0": {"method": "Our DFT code ran G₀W₀ from r²SCAN, without spin–orbit coupling, on the host's own cell, with a k-mesh of 5×5×5, and on the defect's closed shells, with the supercell's 54 sites and one k-point. A closed shell's quasiparticle gives the level with the atoms held, and our own code corrects that for the cell's size, taking its charge as a point. VASP's energy of the relaxation that follows is added where an electron leaves, and subtracted where one arrives. A level that takes several electrons at once is the mean of its steps. These levels weren't converged in the cell's size or checked against measurements, and a d or f level can depend strongly on the functional from which G₀W₀ starts.", "host's_gap_eV": 2.15, "levels": {"(+2/+1)": {"r²SCAN's_level_as_percent_of_HSE06's_gap": 8, "G₀W₀'s_level_above_its_valence_band_eV": 0.15, "as_percent_of_its_gap": 7, "steps": [{"from_charge": 1, "to_charge": 2, "G₀W₀'s_level_with_the_atoms_held_eV": -0.45, "r²SCAN's_relaxation_energy_eV": 0.23, "change_in_a_larger_supercell_eV": 0.38}]}, "(+1/0)": {"r²SCAN's_level_as_percent_of_HSE06's_gap": 43, "G₀W₀'s_level_above_its_valence_band_eV": 0.75, "as_percent_of_its_gap": 35, "steps": [{"from_charge": 1, "to_charge": 0, "G₀W₀'s_level_with_the_atoms_held_eV": 1.04, "r²SCAN's_relaxation_energy_eV": 0.12, "change_in_a_larger_supercell_eV": -0.16}]}, "(0/−1)": {"r²SCAN's_level_as_percent_of_HSE06's_gap": 79, "G₀W₀'s_level_above_its_valence_band_eV": 1.63, "as_percent_of_its_gap": 75, "steps": [{"from_charge": -1, "to_charge": 0, "G₀W₀'s_level_with_the_atoms_held_eV": 1.6, "r²SCAN's_relaxation_energy_eV": 0.11, "change_in_a_larger_supercell_eV": -0.08}]}}}}, "HSE06": {"method": {"name": "HSE06 supercell at one k-point, with the atoms relaxed from where r²SCAN left them after a search in PBEsol, and corrected for its size, with r²SCAN's changes of energy in a larger supercell of 128 atoms at four k-points", "program": "Our DFT code, after the semilocal runs in VASP 6.6.1, with our own scripts for the search, the relaxations and the size correction", "known_error": "As it's run here, against 33 measured levels of 4d and 5d metals on a site (21 in Si or Ge), this method was 0.12 eV off on average, or 10% of the gap (32% at worst), and mostly too high, where guessing mid-gap is 26% off. Any that it didn't find in the gap (6) count as at its edge. That passed our mark. The tests of the method as it's run here weren't blind: the calculation, and our rules for which values count, were refined after results on those cases had been seen, though nothing was fitted to them."}, "values": {"host_band_gap_eV": 1.96, "stable_charges": [2, 1, 0, -1], "transition_levels": [{"charges": "+2/+1", "above_valence_band_eV": 0.0, "below_conduction_band_eV": 1.96}, {"charges": "+1/0", "above_valence_band_eV": 0.73, "below_conduction_band_eV": 1.23}, {"charges": "0/-1", "above_valence_band_eV": 1.41, "below_conduction_band_eV": 0.55}], "capture_of_a_carrier": {"check_of_the_relaxation_energy": {"method": "r²SCAN in VASP, on its own structures, corrected for each cell's size", "in_the_first_supercell_at_one_k_point_eV": 0.12, "in_128_atoms_with_four_k_points_eV": 0.09, "note": "With those four the defect's level is a partly filled band, which can hide a real Jahn–Teller distortion, so that cell's value may itself be too low."}, "charge_before": 1, "captures": "electron", "zero_phonon_line_eV": 1.23, "relaxation_energy_eV": 0.14, "mean_phonon_energy_meV": 55, "huang_rhys_factor": 2.5, "classical_barrier_to_nonradiative_capture_eV": 2.18, "emission_peak_if_radiative_eV": 1.1, "emission_width_at_300_K_eV": 0.23}}}, "DD-RSH-CAM": {"method": {"name": "DD-RSH-CAM supercell at one k-point, with the atoms relaxed from where r²SCAN left them after a search in PBEsol, and corrected for its size, with r²SCAN's changes of energy in a larger supercell of 128 atoms at four k-points", "program": "Our DFT code, after the semilocal runs in VASP 6.6.1, with our own scripts for the search, the relaxations and the size correction", "known_error": "As it's run here, against 31 measured levels of 4d and 5d metals on a site (21 in Si or Ge), this method was 0.17 eV off on average, or 13% of the gap (32% at worst), and mostly too high, where guessing mid-gap is 25% off. Any that it didn't find in the gap (6) count as at its edge. That passed our mark. It gave no value for 2 more. The tests of the method as it's run here weren't blind: the calculation, and our rules for which values count, were refined after results on those cases had been seen, though nothing was fitted to them."}, "values": {"host_band_gap_eV": 1.95, "stable_charges": [2, 1, 0, -1], "transition_levels": [{"charges": "+2/+1", "above_valence_band_eV": 0.07, "below_conduction_band_eV": 1.89}, {"charges": "+1/0", "above_valence_band_eV": 0.78, "below_conduction_band_eV": 1.18}, {"charges": "0/-1", "above_valence_band_eV": 1.44, "below_conduction_band_eV": 0.51}], "capture_of_a_carrier": {"check_of_the_relaxation_energy": {"method": "r²SCAN in VASP, on its own structures, corrected for each cell's size", "in_the_first_supercell_at_one_k_point_eV": 0.12, "in_128_atoms_with_four_k_points_eV": 0.09, "note": "With those four the defect's level is a partly filled band, which can hide a real Jahn–Teller distortion, so that cell's value may itself be too low."}, "charge_before": 1, "captures": "electron", "zero_phonon_line_eV": 1.18, "relaxation_energy_eV": 0.13, "mean_phonon_energy_meV": 55, "huang_rhys_factor": 2.4, "classical_barrier_to_nonradiative_capture_eV": 2.02, "emission_peak_if_radiative_eV": 1.04, "emission_width_at_300_K_eV": 0.23}}}}, "agreement": "The functionals r²SCAN, HSE06 and DD-RSH-CAM agree that this defect can turn positive (a donor level) or negative (an acceptor level), and that it is stable at a charge of +2, +1, 0 and −1. A level counts here however deep it is, and needn't dope the crystal. Of the levels that can be compared, (+2/+1) differs most: r²SCAN, HSE06 and DD-RSH-CAM put it 8%, 0% and 4% of the way up their gaps, and differ by 8% of the gap. These results aren't independent: the hybrids start from r²SCAN's structures and spins, or from each other's, and try no other charge, and r²SCAN takes HSE06's band edges.", "formation_energy_from_the_elements_in_mid_gap": {"about": "The guest comes from its element at 0 K, and any atom that it replaces returns to its own, so no compound limits their chemical potentials. The Fermi level is in the middle of HSE06's gap, and each method has its own lowest charge there. The elements have r²SCAN's structures and magnetic orders in each method, but for weak moments and moves worth under 0.05 eV, and any change that r²SCAN found in a larger supercell is added in each. Unless it's noted otherwise, the r²SCAN and rev-vdW-DF2 values are VASP's, shifted by our DFT code's difference from it on single points in r²SCAN. The HSE06 value comes from the same code and supercells as its levels, with no dispersion forces. The rev-vdW-DF2 value comes from single points in VASP on r²SCAN's structures and spins, at each charge within 0.5 eV of the lowest in r²SCAN. HSE06's and rev-vdW-DF2's formation energies haven't been checked against measurements. HSE06's value rests on elemental Pd, and a hybrid is poorly suited to a metal with partly filled d bands.", "r²SCAN": {"program": "VASP, shifted towards our DFT code", "charge": 0, "energy_eV": 3.9}, "HSE06": {"program": "our DFT code", "charge": 0, "energy_eV": 3.8, "by_charge_with_fermi_level_at_valence_band_top_eV": {"+2": 3.06, "+1": 3.07, "0": 3.8, "−1": 5.21}}, "rev-vdW-DF2": {"program": "VASP, shifted towards our DFT code", "charge": 0, "energy_eV": 3.83}, "agreement": {"on_the_sign": "they agree", "spread_eV": 0.1, "spread_as_percent_of_the_mean_size": 3}}, "explaining_quantities": {"about": "These are for the first supercell, and the charges that came out stable, except those whose energy is only an estimate. Each functional relaxes from the last one's structure, and stops once it's predicted to gain under 8 meV more (16 in r²SCAN, after its first step), so distances may be a few hundredths of an Å off its own minimum, or still the last one's. One k-point can split bonds that should be equal, by as much as 6% for a soft centre in a narrow gap, and so a splitting of that size doesn't show a real distortion. A guest's move off its site may be false too. Orbitals are Kohn–Sham ones at the supercell's one k-point, which misses the band edges, and count from that functional's own valence-band top with no correction for the cell's charge, so they aren't transition levels. The nearest atoms needn't all be bonded.", "host_band_edges_on_r²SCAN's_structure_with_the_mean_potentials_aligned": {"r²SCAN": {"valence_band_top_eV": 0.0, "conduction_band_bottom_eV": 1.44}, "HSE06": {"valence_band_top_eV": -0.38, "conduction_band_bottom_eV": 1.58}}, "host_static_permittivity_in_r²SCAN_principal_values": [8.8, 8.8, 8.8], "r²SCAN": {"moments_and_shares": "within VASP's atomic spheres", "nearest_atoms_of_the_replaced_atom_Å": {"P": [1.96, 1.96, 1.97, 1.97]}, "by_charge": {"+2": {"no_atom_moved_in_this_functional": true, "nearest_atoms_Å": {"P": [2.22, 2.22, 2.24, 2.24]}, "guest_off_its_site_Å": 0.07, "largest_move_of_a_host_atom_Å": 0.3, "the_cell's_moment_μB": 1, "moment_on_the_guest_μB": 0.23, "highest_filled_orbital": {"eV": -0.3, "percent_on_the_guest": 31}, "lowest_empty_orbital": {"eV": 0.22, "percent_on_the_guest": 36}}, "+1": {"no_atom_moved_in_this_functional": true, "nearest_atoms_Å": {"P": [2.18, 2.18, 2.26, 2.26]}, "guest_off_its_site_Å": 0.29, "largest_move_of_a_host_atom_Å": 0.38, "the_cell's_moment_μB": 0, "highest_filled_orbital": {"eV": -0.2, "percent_on_the_guest": 29}, "lowest_empty_orbital": {"eV": 0.91, "percent_on_the_guest": 36}}, "0": {"no_atom_moved_in_this_functional": true, "nearest_atoms_Å": {"P": [2.19, 2.19, 2.22, 2.22]}, "guest_off_its_site_Å": 0.25, "largest_move_of_a_host_atom_Å": 0.36, "the_cell's_moment_μB": 1, "moment_on_the_guest_μB": 0.24, "highest_filled_orbital": {"eV": 0.76, "percent_on_the_guest": 36}, "lowest_empty_orbital": {"eV": 1.15, "percent_on_the_guest": 38}}, "-1": {"no_atom_moved_in_this_functional": true, "nearest_atoms_Å": {"P": [2.19, 2.19, 2.19, 2.19]}, "guest_off_its_site_Å": 0.2, "largest_move_of_a_host_atom_Å": 0.33, "the_cell's_moment_μB": 0, "highest_filled_orbital": {"eV": 1.0, "percent_on_the_guest": 39}, "lowest_empty_orbital": {"eV": 1.63, "percent_on_the_guest": 38}}}}, "HSE06": {"moments_and_shares": "Hirshfeld's and Voronoi's, in our DFT code", "nearest_atoms_of_the_replaced_atom_Å": {"P": [1.96, 1.96, 1.97, 1.97]}, "by_charge": {"+2": {"no_atom_moved_in_this_functional": true, "nearest_atoms_Å": {"P": [2.22, 2.22, 2.24, 2.24]}, "guest_off_its_site_Å": 0.07, "largest_move_of_a_host_atom_Å": 0.3, "the_cell's_moment_μB": 1, "moment_on_the_guest_μB": 0.23, "highest_filled_orbital": {"eV": -0.31, "percent_on_the_guest": 18}, "lowest_empty_orbital": {"eV": 0.71, "percent_on_the_guest": 22}}, "+1": {"nearest_atoms_Å": {"P": [2.17, 2.17, 2.26, 2.26]}, "guest_off_its_site_Å": 0.31, "largest_move_of_a_host_atom_Å": 0.37, "the_cell's_moment_μB": 0, "highest_filled_orbital": {"eV": -0.26, "percent_on_the_guest": 15}, "lowest_empty_orbital": {"eV": 1.43, "percent_on_the_guest": 21}}, "0": {"no_atom_moved_in_this_functional": true, "nearest_atoms_Å": {"P": [2.19, 2.19, 2.22, 2.22]}, "guest_off_its_site_Å": 0.25, "largest_move_of_a_host_atom_Å": 0.36, "the_cell's_moment_μB": 1, "moment_on_the_guest_μB": 0.25, "highest_filled_orbital": {"eV": 0.75, "percent_on_the_guest": 20}, "lowest_empty_orbital": {"eV": 1.65, "percent_on_the_guest": 22}}, "-1": {"nearest_atoms_Å": {"P": [2.17, 2.17, 2.21, 2.21]}, "guest_off_its_site_Å": 0.16, "largest_move_of_a_host_atom_Å": 0.33, "the_cell's_moment_μB": 0, "highest_filled_orbital": {"eV": 0.94, "percent_on_the_guest": 22}, "lowest_empty_orbital": {"eV": 2.2, "percent_on_the_guest": 24}}}}, "DD-RSH-CAM": {"moments_and_shares": "Hirshfeld's and Voronoi's, in our DFT code", "nearest_atoms_of_the_replaced_atom_Å": {"P": [1.96, 1.96, 1.97, 1.97]}, "by_charge": {"+2": {"no_atom_moved_in_this_functional": true, "nearest_atoms_Å": {"P": [2.22, 2.22, 2.24, 2.24]}, "guest_off_its_site_Å": 0.07, "largest_move_of_a_host_atom_Å": 0.3, "the_cell's_moment_μB": 1, "moment_on_the_guest_μB": 0.23, "highest_filled_orbital": {"eV": -0.3, "percent_on_the_guest": 17}, "lowest_empty_orbital": {"eV": 0.81, "percent_on_the_guest": 21}}, "+1": {"nearest_atoms_Å": {"P": [2.17, 2.17, 2.25, 2.26]}, "guest_off_its_site_Å": 0.3, "largest_move_of_a_host_atom_Å": 0.37, "the_cell's_moment_μB": 0, "highest_filled_orbital": {"eV": -0.24, "percent_on_the_guest": 14}, "lowest_empty_orbital": {"eV": 1.53, "percent_on_the_guest": 20}}, "0": {"no_atom_moved_in_this_functional": true, "nearest_atoms_Å": {"P": [2.19, 2.19, 2.22, 2.22]}, "guest_off_its_site_Å": 0.25, "largest_move_of_a_host_atom_Å": 0.36, "the_cell's_moment_μB": 1, "moment_on_the_guest_μB": 0.25, "highest_filled_orbital": {"eV": 0.75, "percent_on_the_guest": 19}, "lowest_empty_orbital": {"eV": 1.73, "percent_on_the_guest": 21}}, "-1": {"nearest_atoms_Å": {"P": [2.17, 2.17, 2.21, 2.21]}, "guest_off_its_site_Å": 0.17, "largest_move_of_a_host_atom_Å": 0.33, "the_cell's_moment_μB": 0, "highest_filled_orbital": {"eV": 0.93, "percent_on_the_guest": 20}, "lowest_empty_orbital": {"eV": 2.29, "percent_on_the_guest": 23}}}}}, "structure": {"host": {"relaxed_in": "r²SCAN", "relaxed_by": "our DFT code", "cell": {"a": 4.536}, "sites": [["B", "4a", 0, 0, 0], ["P", "4c", 0.25, 0.25, 0.25]], "starting_structure": "a measured one from the Crystallography Open Database"}, "defect_in_r²SCAN": {"supercell_vectors_Å": [[-6.804, 0.0, 6.804], [0.0, 6.804, 6.804], [-6.804, 6.804, 0.0]], "the_16_nearest_atoms_from_the_guest_by_charge_Å": {"+2": [["P", 1.32, -1.33, -1.19], ["P", -1.32, 1.33, -1.19], ["P", 1.27, 1.27, 1.33], ["P", -1.27, -1.27, 1.33], ["B", -2.28, -0.02, -2.2], ["B", 2.28, 0.02, -2.2], ["B", -0.01, -2.29, -2.21], ["B", 0.01, 2.29, -2.21], ["B", -2.28, -2.29, 0.03], ["B", 2.28, 2.29, 0.03], ["B", -2.31, 2.31, 0.09], ["B", 2.31, -2.31, 0.09], ["B", 2.28, -0.03, 2.34], ["B", -2.28, 0.03, 2.34], ["B", -0.02, 2.29, 2.34], ["B", 0.02, -2.29, 2.34]], "+1": [["P", 1.39, -1.4, -0.92], ["P", -1.39, 1.4, -0.93], ["P", -1.2, -1.21, 1.48], ["P", 1.21, 1.21, 1.48], ["B", -2.3, 0.02, -1.98], ["B", 2.3, -0.02, -1.97], ["B", 0.03, -2.31, -1.98], ["B", -0.02, 2.31, -1.98], ["B", -2.27, -2.28, 0.25], ["B", 2.28, 2.28, 0.25], ["B", -2.34, 2.35, 0.34], ["B", 2.35, -2.35, 0.34], ["B", -2.26, 0.01, 2.54], ["B", -0.01, 2.27, 2.54], ["B", 0.01, -2.27, 2.54], ["B", 2.27, -0.01, 2.54]], "0": [["P", -1.36, 1.37, -1.02], ["P", 1.36, -1.37, -1.02], ["P", -1.18, -1.19, 1.47], ["P", 1.18, 1.19, 1.47], ["B", -2.3, 0.01, -2.04], ["B", 2.3, -0.01, -2.04], ["B", -0.02, 2.31, -2.05], ["B", 0.02, -2.31, -2.05], ["B", -2.26, -2.26, 0.22], ["B", 2.26, 2.26, 0.22], ["B", -2.32, 2.32, 0.27], ["B", 2.32, -2.32, 0.26], ["B", -2.26, 0.01, 2.51], ["B", 2.26, -0.01, 2.52], ["B", 0.01, -2.27, 2.52], ["B", -0.01, 2.27, 2.52]], "-1": [["P", -1.15, -1.17, 1.46], ["P", 1.15, 1.17, 1.45], ["P", 1.33, -1.34, -1.12], ["P", -1.32, 1.35, -1.12], ["B", -2.3, 0.02, -2.12], ["B", 0.02, -2.3, -2.12], ["B", 2.31, -0.01, -2.12], ["B", -0.01, 2.31, -2.12], ["B", -2.23, -2.24, 0.19], ["B", 2.24, 2.25, 0.19], ["B", -2.29, 2.3, 0.18], ["B", 2.3, -2.3, 0.18], ["B", -2.26, 0.01, 2.48], ["B", 2.26, 0.0, 2.48], ["B", 0.01, -2.27, 2.49], ["B", 0.0, 2.27, 2.49]]}}}, "notes": {"on all the methods": ["Charges from +3 to −3 were calculated, in a supercell of 54 atoms whose images lie 9.6 Å apart. There, at one mean-value k-point, away from Γ, VASP relaxed 41 defect structures with PBEsol, and then, with r²SCAN, the best at each charge that the defect held. A relaxation stops, often at its first step in the second functional, once it is predicted to gain under 4 meV more in the first or 8 meV in the second (16 after its first step), and that gain is counted. One that runs out of steps may have up to 50 meV left. The size correction (after Kumagai and Oba) uses a static permittivity of 8.8. Of the structures in PBEsol, 16 began from random distortions, at charges of +2, +1, 0 and −1. Where PBEsol left other forms near the best there, the lowest few were relaxed in r²SCAN too. That stage found no clearly lower state that is counted.", "Only the nearest neighbours are listed, so longer bonds may be left out.", "Every value leaves out spin–orbit coupling, which in r²SCAN hardly changes the host's gap.", "The host was relaxed with its symmetry kept. On a coarser k-mesh that both codes took, VASP's gap with the supercell's PAW files differs from our DFT code's in HSE06 by −0.009 eV (−0.5%), and in DD-RSH-CAM by +0.012 eV (+0.6%).", "DD-RSH-CAM's share of exact exchange comes from the electronic permittivity in r²SCAN, and wasn't made self-consistent. Fitted to the screening in the random-phase approximation on r²SCAN's bands, its inverse range is 1.42 Å⁻¹.", "The search can still miss a lower structure. In 91 settled defects of a random sample, twelve further random starting structures at each charge that they held lowered the least energy at some Fermi level by over 0.1 eV in 11, in r²SCAN's first supercell. The median of those falls was 0.4 eV (17% of the gap), and the largest 1.9 eV. Counting unstable charges too, 27 of 424 states fell by over 0.1 eV. This record's values include no such further random structures.", "To scale any error here, 0.1 eV is 5.1% of this crystal's gap in HSE06. The tests and other runs of ours that the methods' notes cite mostly used earlier builds of the programs."], "on r²SCAN": ["Aligned by the mean electrostatic potential, HSE06's valence-band top lies 0.38 eV below r²SCAN's, and its conduction-band bottom 0.14 eV above r²SCAN's, whose gap is 1.44 eV with the supercell's settings. Unless it is said below, a deep level stays put while those edges move, so its depth changes by that edge's shift.", "With r²SCAN, VASP also relaxed the states that are stable or nearly so in a larger supercell, of 128 atoms whose images lie 12.8 Å apart, and corrected them likewise. That changed their energies by +0.03 eV at +2, +0.41 eV at +1, +0.25 eV at 0 and +0.17 eV at −1. In that cell they and the perfect crystal were last relaxed with four k-points in place of one, which by itself changed their energies by up to 0.31 eV. The results include those changes, while the structures and the relaxation that follows a capture are the first cell's. Any other charge takes the change of the nearest one that was repeated. Counting from the valence-band top, the first cell alone gave (+1/0) at 1.01 eV; (0/−1) at 1.64 eV. A still larger cell might move (+2/+1), (+1/0) and the formation energy by up to as much again, either way.", "At a charge of −1, it has 4 P at 2.19 Å, where B had 4 P at 1.96 Å. At a charge of 0, with one unpaired electron and 37% of the atoms' spin on one Pd, it has 4 P at 2.19 to 2.22 Å, where B had 4 P at 1.96 Å, and lies 0.3 Å off the site. At a charge of +1, it has 4 P at 2.18 to 2.26 Å, where B had 4 P at 1.96 Å, and lies 0.3 Å off the site. At a charge of +2, with one unpaired electron and 67% of the atoms' spin on one Pd and two P, it has 4 P at 2.23 Å, where B had 4 P at 1.96 Å.", "At a charge of +1 the defect can capture an electron from the conduction-band bottom, which frees 1.11 eV. The atoms then move, by 0.9 amu^½ Å in mass-weighted distance, and give 0.12 eV to phonons, so the emission peaks at 0.99 eV. By the forces that set off that motion, the phonons' mean energy is 58 meV, and so the Huang–Rhys factor is 2.1. That makes the band 0.20 eV wide at half its height in the cold, and 0.22 eV at 300 K. The two states' parabolas cross 2.0 eV up, which is the classical barrier to capture without light. Any error in HSE06's gap passes into these energies. Stiff modes rule the phonons' mean energy, so the Huang–Rhys factor is a lower bound. This isn't the light of a transition within Pd's own d or f shells, which wasn't calculated. In our tests of an earlier version of this method in GaN, emission peaks were 0.15 to 0.9 eV too low, or 4 to 26% of its gap.", "Where Pd has a partly filled d or f shell, its levels are less sure, since r²SCAN misplaces such a shell. That near the valence-band top, and at so high a charge, (+2/+1) may not lie in the gap at all, given the error of the correction for the cell's size.", "With the Fermi level at the valence-band top, the formation energy is 11.39 eV at a charge of −3. By these runs that charge is never stable, and in a larger cell the defect may not keep it.", "At a charge of +3, where it isn't stable, the last carriers may be the band's own, which only so small a cell holds near the defect. The size correction reaches 2.3 eV in the first supercell, so the energy at a charge of +3 is less sure. The level (+2/+1) lies inside r²SCAN's own valence band, and would leave the gap if it moved with that edge to HSE06's.", "The chemical potentials rest on energies at 0 K in r²SCAN, by our DFT code, of the elements, the host and any competing phases, each relaxed within its symmetry and searched for lower magnetic states in small cells. Those phases were picked from lists of known and predicted crystals by earlier calculations and learned potentials' estimates, so one may have been missed. Unmeasured cells that seem to be only the host with a little of the guest weren't counted."], "on HSE06": ["Our DFT code then relaxed the perfect cell and eight of the defect's structures in HSE06, on the same lattice. The perfect cell's atoms hardly moved. The valence-band top is the perfect cell's highest level, moved by HSE06's step from its k-point to the true top, and the gap of 2.0 eV is HSE06's by our DFT code.", "At each structure's end our DFT code searched for a lower electronic state, with the net spin free. The atoms were held in that search, so it can miss a state that is lower only once they have moved. For the states that count it found none more than 0.03 eV lower.", "With r²SCAN, VASP also relaxed the states that are stable or nearly so in a larger supercell, of 128 atoms whose images lie 12.8 Å apart, and corrected them likewise. That changed their energies by +0.03 eV at +2, +0.41 eV at +1, +0.25 eV at 0 and +0.17 eV at −1. In that cell they and the perfect crystal were last relaxed with four k-points in place of one, which by itself changed their energies by up to 0.31 eV. HSE06 wasn't run in that cell, and its energies at those charges are given the same changes. A still larger cell might move a level by up to as much again, either way. Any other charge takes the change of the nearest one that was repeated.", "As the Fermi level rises through the gap, the defect's charge goes from +2 to +1, then 0, then −1. (+2/+1) lies 0.00 eV above the valence-band top and 1.96 eV below the conduction-band bottom. (+1/0) lies 0.73 eV above the valence-band top and 1.23 eV below the conduction-band bottom. (0/−1) lies 1.41 eV above the valence-band top and 0.55 eV below the conduction-band bottom.", "Counting from the valence-band top, the study from r²SCAN's energies, in the same gap, has (+2/+1) at 0.15 eV; (+1/0) at 0.85 eV; (0/−1) at 1.56 eV.", "At a charge of −1, it has 4 P at 2.17 to 2.21 Å, where B had 4 P at 1.96 Å. At a charge of 0, with one unpaired electron and 47% of the atoms' spin on one Pd and two P, it has 4 P at 2.19 to 2.22 Å, where B had 4 P at 1.96 Å, and lies 0.3 Å off the site. At a charge of +1, it has 4 P at 2.17 to 2.26 Å, where B had 4 P at 1.96 Å, and lies 0.3 Å off the site. At a charge of +2, with one unpaired electron and 58% of the atoms' spin on one Pd and two P, it has 4 P at 2.23 Å, where B had 4 P at 1.96 Å.", "The defect's own relaxation in HSE06 gained 0.01 eV at +3, 0.00 eV at +2, 0.00 eV at +1, 0.00 eV at 0, 0.01 eV at −1, 0.01 eV at −2 and 0.01 eV at −3.", "At a charge of +1 the defect can capture an electron from the conduction-band bottom, which frees 1.23 eV. The atoms then move, by 1.1 amu^½ Å in mass-weighted distance, and give 0.14 eV to phonons, so the emission peaks at 1.10 eV. By the forces that set off that motion, the phonons' mean energy is 55 meV, and so the Huang–Rhys factor is 2.5. That makes the band 0.20 eV wide at half its height in the cold, and 0.23 eV at 300 K. The two states' parabolas cross 2.2 eV up, which is the classical barrier to capture without light. Any error in HSE06's gap passes into these energies. Stiff modes rule the phonons' mean energy, so the Huang–Rhys factor is a lower bound. This isn't the light of a transition within Pd's own d or f shells, which wasn't calculated. This hybrid's light, as it's calculated here, wasn't checked against measurement.", "Where Pd has a partly filled d or f shell, its levels are less sure, since its starting structures and spins come from semilocal functionals, and a hybrid too can misplace such a shell. That near the valence-band top, and at so high a charge, (+2/+1) may not lie in the gap at all, given the error of the correction for the cell's size."], "on DD-RSH-CAM": ["Our DFT code then relaxed the perfect cell and eight of the defect's structures in DD-RSH-CAM, on the same lattice. The perfect cell's atoms hardly moved. The valence-band top is the perfect cell's highest level, moved by DD-RSH-CAM's step from its k-point to the true top, and the gap of 2.0 eV is DD-RSH-CAM's by our DFT code. DD-RSH-CAM's share of exact exchange falls from 100% at short range to 11% at long range, which is the inverse of the crystal's electronic permittivity, and is half way between at 0.3 Å.", "At each structure's end our DFT code searched for a lower electronic state, with the net spin free. The atoms were held in that search, so it can miss a state that is lower only once they have moved. For the states that count it found none more than 0.03 eV lower.", "With r²SCAN, VASP also relaxed the states that are stable or nearly so in a larger supercell, of 128 atoms whose images lie 12.8 Å apart, and corrected them likewise. That changed their energies by +0.03 eV at +2, +0.41 eV at +1, +0.25 eV at 0 and +0.17 eV at −1. In that cell they and the perfect crystal were last relaxed with four k-points in place of one, which by itself changed their energies by up to 0.31 eV. DD-RSH-CAM wasn't run in that cell, and its energies at those charges are given the same changes. A still larger cell might move a level by up to as much again, either way. Any other charge takes the change of the nearest one that was repeated.", "As the Fermi level rises through the gap, the defect's charge goes from +2 to +1, then 0, then −1. (+2/+1) lies 0.07 eV above the valence-band top and 1.89 eV below the conduction-band bottom. (+1/0) lies 0.78 eV above the valence-band top and 1.18 eV below the conduction-band bottom. (0/−1) lies 1.44 eV above the valence-band top and 0.51 eV below the conduction-band bottom.", "Counting from the valence-band top, the study from r²SCAN's energies, in HSE06's gap of 2.0 eV, has (+2/+1) at 0.15 eV; (+1/0) at 0.85 eV; (0/−1) at 1.56 eV. That puts (+2/+1) 1.81 eV, (+1/0) 1.11 eV and (0/−1) 0.41 eV below HSE06's conduction-band bottom.", "At a charge of −1, it has 4 P at 2.17 to 2.21 Å, where B had 4 P at 1.96 Å. At a charge of 0, with one unpaired electron and 46% of the atoms' spin on one Pd and two P, it has 4 P at 2.19 to 2.22 Å, where B had 4 P at 1.96 Å, and lies 0.3 Å off the site. At a charge of +1, it has 4 P at 2.17 to 2.26 Å, where B had 4 P at 1.96 Å, and lies 0.3 Å off the site. At a charge of +2, with one unpaired electron and 58% of the atoms' spin on one Pd and two P, it has 4 P at 2.23 Å, where B had 4 P at 1.96 Å.", "The defect's own relaxation in DD-RSH-CAM gained 0.01 eV at +3, 0.00 eV at +2, 0.00 eV at +1, 0.00 eV at 0, 0.01 eV at −1, 0.01 eV at −2 and 0.00 eV at −3.", "At a charge of +1 the defect can capture an electron from the conduction-band bottom, which frees 1.18 eV. The atoms then move, by 1.0 amu^½ Å in mass-weighted distance, and give 0.13 eV to phonons, so the emission peaks at 1.04 eV. By the forces that set off that motion, the phonons' mean energy is 55 meV, and so the Huang–Rhys factor is 2.4. That makes the band 0.20 eV wide at half its height in the cold, and 0.23 eV at 300 K. The two states' parabolas cross 2.0 eV up, which is the classical barrier to capture without light. Any error in DD-RSH-CAM's gap passes into these energies. Stiff modes rule the phonons' mean energy, so the Huang–Rhys factor is a lower bound. This isn't the light of a transition within Pd's own d or f shells, which wasn't calculated. This hybrid's light, as it's calculated here, wasn't checked against measurement.", "Where Pd has a partly filled d or f shell, its levels are less sure, since its starting structures and spins come from semilocal functionals, and a hybrid too can misplace such a shell. That near the valence-band top, and at so high a charge, (+2/+1) may not lie in the gap at all, given the error of the correction for the cell's size."]}, "run_times": ["HSE06 single point, with a search for lower states, in our DFT code, 2 runs (54 atoms): 62 to 94 s each on 8 vCPUs (Intel Xeon).", "HSE06 relaxation, with a search for lower states, in our DFT code, 9 runs (54 atoms): 27 to 954 s each on 8 vCPUs (AMD EPYC, Intel Xeon).", "HSE06 band edges of the host in our DFT code (2 atoms): 5 s on 16 vCPUs (AMD EPYC).", "DD-RSH-CAM single point, with a search for lower states, in our DFT code, 2 runs (54 atoms): 61 to 120 s each on 8 vCPUs (AMD EPYC, Intel Xeon).", "DD-RSH-CAM relaxation, with a search for lower states, in our DFT code, 9 runs (54 atoms): 44 to 470 s each on 8 vCPUs (AMD EPYC, Intel Xeon).", "DD-RSH-CAM band edges of the host in our DFT code (2 atoms): 6 s on 16 vCPUs (AMD EPYC).", "HSE06 single point of a reference in our DFT code, 2 runs (1 to 12 atoms): 12 to 17 s each on 8 vCPUs (AMD EPYC).", "r²SCAN single point, with a search for lower states, in our DFT code, 5 runs (54 atoms): 25 to 123 s each on 8 vCPUs (AMD EPYC, Intel Xeon).", "r²SCAN single point of a reference in our DFT code, 2 runs (1 to 12 atoms): 3 s each on 8 vCPUs (AMD EPYC).", "G₀W₀ of the host in our DFT code (2 atoms): 19 s on 16 vCPUs (Intel Xeon).", "G₀W₀ of a doped supercell in our DFT code, 2 runs (54 atoms): 30 to 34 s each on 16 vCPUs (Intel Xeon)."]}